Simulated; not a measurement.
{"formula": "Hf2ZrPd4As4", "space_group": "Pm", "property": "electric field gradients and quadrupole couplings", "method": {"name": "r²SCAN", "program": "dft", "known_error": "In our tests on 74 crystals, 83 quadrupole couplings of various elements lay typically 10% from the measured ones, and within 25% four times in five, though small ones can be far off."}, "notes": ["The gradients are for atoms at rest. Vzz is the tensor's principal value of largest size. A coupling is the size of eQVzz/h, for the isotope's tabulated quadrupole moment Q (Stone, IAEA, INDC(NDS)-0833, 2021). A site's number counts its element's sites in the structure's order.", "Spin–orbit coupling is left out, which can move the gradients at and beside Hf. In our tests it moved some heavy elements' by next to nothing, and Bi's in Bi₂Se₃ by over half."], "caution": "Some of these results are doubtful; see the notes after them.", "structure": {"cell": {"a": 6.617, "b": 3.906, "c": 7.689, "beta": 90.35}, "sites": [["Hf", "1a", 0, 0, 0], ["Hf", "1b", 0.0798, 0.5, 0.3776], ["Zr", "1a", 0.5052, 0, 0.8672], ["Pd", "1a", 0.3957, 0, 0.2493], ["Pd", "1a", 0.9136, 0, 0.6247], ["Pd", "1b", 0.1789, 0.5, 0.7475], ["Pd", "1b", 0.6946, 0.5, 0.1277], ["As", "1a", 0.3177, 0, 0.5618], ["As", "1a", 0.7983, 0, 0.3139], ["As", "1b", 0.2869, 0.5, 0.062], ["As", "1b", 0.7794, 0.5, 0.8049]], "relaxed_in": "r²SCAN", "starting_structure": "a calculated one from the Open Quantum Materials Database"}, "values": {"sites": {"Hf1": {"Vzz_1e21_V_per_m2": -7.11, "asymmetry": 0.06, "isotope": "177Hf", "quadrupole_coupling_size_MHz": 579, "highest_NQR_line_MHz": 124}, "Hf2": {"Vzz_1e21_V_per_m2": 11.2, "asymmetry": 0.77, "isotope": "177Hf", "quadrupole_coupling_size_MHz": 916, "highest_NQR_line_MHz": 184}, "Zr": {"Vzz_1e21_V_per_m2": -3.08, "asymmetry": 0.26, "isotope": "91Zr", "quadrupole_coupling_size_MHz": 13.1, "highest_NQR_line_MHz": 3.88}, "Pd1": {"Vzz_1e21_V_per_m2": null}, "Pd2": {"Vzz_1e21_V_per_m2": null}, "Pd3": {"Vzz_1e21_V_per_m2": null}, "Pd4": {"Vzz_1e21_V_per_m2": null}, "As1": {"Vzz_1e21_V_per_m2": -14.5, "asymmetry": 0.89, "Vzz_axis": "towards a neighbouring Zr", "isotope": "75As", "quadrupole_coupling_size_MHz": 109, "highest_NQR_line_MHz": 61.3}, "As2": {"Vzz_1e21_V_per_m2": 2.93, "asymmetry": 0.47, "Vzz_axis": "at 44° to its shortest bond (to Pd)", "isotope": "75As", "quadrupole_coupling_size_MHz": 22.1, "highest_NQR_line_MHz": 11.4}, "As3": {"Vzz_1e21_V_per_m2": 6.55, "asymmetry": 0.39, "Vzz_axis": "at 16° to its shortest bond (to Pd)", "isotope": "75As", "quadrupole_coupling_size_MHz": 49.3, "highest_NQR_line_MHz": 25.2}, "As4": {"Vzz_1e21_V_per_m2": 11.8, "asymmetry": 0.07, "Vzz_axis": "towards a neighbouring Pd", "isotope": "75As", "quadrupole_coupling_size_MHz": 89.0, "highest_NQR_line_MHz": 44.5}}}, "ground_state": {"method": "r²SCAN", "program": "dft", "energy_above_hull_meV_per_atom": 0, "magnetic_order": "none"}, "notes_on_the_results": {"notes": ["In 10²¹ V/m², Vzz comes out as −3.76 (asymmetry 0.28) at Pd1, −3.51 (asymmetry 0.05) at Pd2, +3.87 (asymmetry 0.07) at Pd3 and +2.01 (asymmetry 0.37) at Pd4. That isn't given as a value, since it's what is left of large parts that cancel, on which our codes have disagreed.", "By Löwdin's projections, As1's p orbital along the axis of Vzz holds 1.34 electrons, and the two across it 1.20 each on average; As3's p orbital along the axis of Vzz holds 1.26 electrons, and the two across it 1.30 each on average; As4's p orbital along the axis of Vzz holds 1.19 electrons, and the two across it 1.31 each on average. These counts move charge from anions to cations, so they compare only between sites with like neighbours, and to about 0.03 electron. In our tests an imbalance of under 0.2 electron followed the gradient poorly.", "At Hf1, Hf2 and Zr, a coarser mesh of k-points may change the gradient by up to a quarter, or by 0.04 × 10²¹ V/m² where it is small.", "Where the asymmetry is near 1, Vzz's sign and axis say little."]}, "run_times": {"this_property": ["r²SCAN single point with electric field gradients, 2 runs (11 atoms): 35 s (450 k-points) and 54 s (924 k-points) on 16 vCPUs (AMD EPYC).", "r²SCAN single point (11 atoms, 450 k-points): 43 s on 16 vCPUs (AMD EPYC).", "Together these used 35 vCPU-minutes."]}}